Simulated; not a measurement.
{"material": "amorphous SiO₂/largely crystalline HfO₂ with an oxide layer of 75% Y and 25% Nb", "family": "dipole layers between amorphous silica and largely crystalline hafnia", "design": {"dopant": "Nb", "codopant": "Y", "share": 75}, "added_cations_1e14_per_cm2": {"Nb": 1.81, "Y": 5.44}, "method": "Learned potentials made this structure. NEP89 quenched the two films, and PET-MAD relaxed them, and then, with every mass set to 25 u, melted the middle of the stack at 5000 K, held it at 3200 K for 4.5 ps, cooled it to 1400 K in 9 ps and then to 100 K, and relaxed it. r²SCAN at 500 eV (PAW, Γ point, dipole correction) then relaxed it for up to 12 steps, towards 0.12 eV/Å. Atoms tagged 0 stayed where the potentials put them, and those tagged 2 moved as one body. The undoped stacks' and crystalline oxides' values were calculated beforehand in the DFT code, with the same PAW files. A threshold shift is the vacuum step of a blank, which is the same stack with a layer of HfO₂, less this stack's.", "check_against_measurements": "This method missed its check: for six elements, differences between mean shifts were 0.32 V off, where 0.25 was allowed and predicting no change gives 0.44. That supports a large change's direction, and not its size. The other quantities are unchecked. No measured shift was compared for Nb. Measured with Y alone, in other stacks: −0.14 V for 0.1 nm of its oxide, and −0.22 V for 0.7 nm (Zheng et al., IEEE Transactions on Electron Devices, 2022).", "limits": "There is no silicon channel, gate metal or fixed charge, and the layer was put at the interface by hand. The potentials have no explicit long-range electrostatics. PET-MAD's energies favour large dipoles more than r²SCAN's do, so it probably exaggerates differences between layers. The slab's free faces can set its gap. The melt's height is fixed by an assumed volume for each oxide, which the added thickness mostly repeats.", "note": "This is one small glass. Its step scatters from glass to glass by 0.6 to 1.2 V, depending on the layer, so only the mean of many is a prediction. A state's shares are as the DFT code divides it among the atoms, and another division would give other shares.", "zero_of_the_shifts": "The blank only adds HfO₂ to HfO₂, which should shift nothing, yet its vacuum step lies 0.26 ± 0.05 V from that of the stack with no layer, for an unknown cause. So the zero of these shifts is unsure by about that much, and those from the blank were mostly more negative than the measured ones.", "threshold_shift_of_all_cells_V": {"mean": -0.374, "standard_error": 0.071, "cells": 128, "mean_from_the_stack_with_no_layer": -0.109}, "r2SCAN": {"vacuum_step_hafnia_less_silica_eV": -2.156, "slab_gap_eV": 3.649, "highest_filled_state_shares": {"O": 0.95, "Si": 0.04, "Hf": 0.0, "Y": 0.01, "Nb": 0.0}, "lowest_empty_state_shares": {"O": 0.39, "Si": 0.0, "Hf": 0.61, "Y": 0.0, "Nb": 0.0}, "threshold_shift_V": 0.738, "largest_force_left_eV_per_angstrom": 0.076, "dopants": {"Nb": {"effective_coordination_number": 4.02, "oxygen_bond_angstrom": 1.871, "share_of_its_oxygens_on_Si": 0.22, "share_of_its_oxygens_on_Hf": 0.11}, "Y": {"effective_coordination_number": 5.87, "oxygen_bond_angstrom": 2.276, "share_of_its_oxygens_on_Si": 0.52, "share_of_its_oxygens_on_Hf": 0.48}}, "Si_O_Si_bridges": 40, "oxygens_on_one_Si": 16, "O_O_bonds": 0}, "structure_from_the_learned_potentials": {"cell_angstrom": [10.5, 10.5, 30.0], "elements": "O O O O O O Si O O O O O Si Si O O Si O O Si O O Si Si O O O Si O Si Si O O O O O Si O O O Si O O Si Si Si O Si Si Si Si Si O O Si Si O O O O O Si O O Si O O O O O O O Hf O Hf Hf O Hf Hf Hf O Hf O O O O O O O Hf Hf O Hf Hf O O O O Hf O O O Hf O O O O Hf O O O O O Hf O O O Hf Hf Hf O Hf O O O Hf Hf O O O O O O O O O O Hf Hf O O O Hf O O O O Y Nb O O Y O O Y O O Y Y Nb O Y O O O O", "tags": "1101110100001111010000111111010101100110101000101111100111111001100000012111212122221221212121112122112121121112211121111222212211221222212111221111111111111111111111", "positions_angstrom": [[7.917, 4.935, 11.082], [3.086, 2.24, 14.863], [5.738, 10.232, 6.597], [5.365, 6.344, 13.573], [7.646, 3.123, 14.81], [4.683, 1.273, 10.881], [6.43, 6.566, 7.826], [9.466, 8.374, 11.471], [1.25, 0.537, 7.71], [0.655, 1.933, 5.59], [3.642, 8.702, 7.035], [6.142, 5.999, 9.347], [9.44, 6.434, 14.866], [5.062, 6.705, 10.337], [10.064, 1.293, 9.38], [2.13, 10.214, 13.436], [0.728, 7.141, 8.226], [2.251, 1.781, 9.772], [9.621, 7.134, 5.68], [8.644, 1.46, 8.565], [10.139, 5.967, 7.984], [3.02, 0.403, 5.917], [4.086, 5.438, 12.873], [0.251, 7.461, 11.286], [6.381, 8.744, 13.915], [0.284, 3.364, 15.057], [1.46, 9.782, 16.91], [4.447, 2.707, 14.151], [0.461, 9.756, 5.485], [5.439, 7.926, 12.918], [0.999, 1.764, 8.747], [4.197, 5.709, 11.285], [2.16, 6.698, 7.574], [0.879, 7.351, 9.795], [8.672, 5.713, 16.176], [4.944, 6.432, 7.111], [1.363, 0.512, 6.094], [7.937, 2.571, 9.566], [10.422, 5.897, 11.746], [7.773, 0.113, 8.338], [3.475, 0.684, 9.984], [8.379, 9.39, 6.168], [6.907, 0.065, 11.938], [7.14, 9.61, 7.225], [4.124, 10.233, 6.975], [3.674, 7.267, 7.746], [5.182, 1.414, 13.509], [10.28, 2.947, 6.575], [9.161, 5.01, 12.167], [0.643, 8.536, 17.556], [2.576, 9.214, 12.273], [7.926, 3.273, 11.034], [0.176, 4.56, 17.572], [0.056, 8.493, 7.631], [9.87, 8.713, 6.178], [5.894, 1.264, 11.987], [1.511, 8.015, 12.144], [9.281, 3.33, 12.086], [6.665, 2.694, 11.823], [2.357, 4.567, 16.28], [0.478, 5.947, 15.195], [9.252, 5.818, 6.628], [8.962, 2.128, 7.113], [5.885, 7.688, 11.364], [0.758, 4.555, 16.029], [9.746, 4.379, 5.984], [3.961, 7.389, 9.341], [6.796, 8.162, 7.889], [7.65, 5.815, 7.033], [4.055, 0.388, 8.468], [0.745, 3.134, 7.89], [2.867, 9.916, 10.812], [5.162, 6.616, 22.985], [5.367, 4.038, 20.137], [5.064, 0.272, 19.101], [6.981, 2.749, 20.331], [5.162, 2.732, 24.458], [5.232, 5.531, 18.67], [3.412, 4.028, 24.088], [1.715, 0.539, 18.683], [1.662, 2.733, 24.461], [6.913, 9.279, 24.086], [10.412, 0.25, 22.7], [6.912, 2.779, 22.504], [5.133, 3.348, 15.53], [5.165, 7.984, 24.456], [5.162, 10.425, 24.51], [3.271, 9.715, 19.205], [3.41, 2.778, 22.504], [1.658, 5.688, 18.922], [3.412, 9.279, 24.086], [3.486, 1.759, 18.916], [6.91, 4.028, 24.088], [10.345, 2.656, 20.35], [4.802, 5.776, 16.718], [8.637, 1.672, 20.96], [3.412, 0.251, 22.697], [5.176, 1.576, 20.825], [8.66, 6.615, 22.986], [10.416, 8.029, 22.5], [10.197, 6.415, 19.136], [8.566, 9.197, 19.967], [10.412, 9.276, 24.087], [6.23, 9.261, 18.156], [3.413, 5.501, 22.699], [1.456, 4.098, 20.242], [7.238, 10.421, 16.021], [1.662, 6.615, 22.984], [6.857, 1.434, 18.781], [8.983, 1.684, 16.607], [5.336, 9.324, 20.563], [8.663, 7.984, 24.457], [8.662, 10.425, 24.515], [6.932, 8.028, 20.3], [1.502, 7.179, 17.34], [9.588, 8.592, 17.256], [10.413, 2.776, 22.506], [8.639, 5.313, 18.191], [10.147, 7.94, 20.434], [3.397, 3.078, 20.381], [0.754, 9.106, 19.152], [5.163, 1.365, 22.986], [3.413, 8.028, 22.502], [1.662, 5.174, 24.512], [5.162, 5.175, 24.513], [3.417, 2.846, 16.946], [1.662, 1.365, 22.988], [8.664, 2.734, 24.461], [9.415, 0.733, 13.865], [3.516, 6.728, 18.915], [8.658, 5.174, 24.514], [6.911, 5.501, 22.699], [1.709, 1.575, 20.776], [6.916, 8.029, 22.501], [1.662, 7.983, 24.455], [6.915, 0.253, 22.698], [1.663, 10.424, 24.514], [3.608, 8.088, 20.39], [10.411, 4.029, 24.09], [8.721, 3.865, 19.668], [5.199, 6.785, 20.786], [6.857, 4.246, 17.63], [8.664, 1.366, 22.989], [10.41, 5.501, 22.7], [6.779, 7.371, 16.12], [7.064, 6.534, 18.858], [4.146, 8.782, 15.805], [8.447, 9.415, 13.031], [9.278, 2.221, 14.86], [2.86, 5.886, 13.744], [4.704, 1.04, 16.939], [6.565, 5.235, 15.415], [4.425, 3.87, 13.057], [9.27, 7.931, 14.471], [8.602, 10.358, 18.0], [8.533, 6.849, 20.989], [8.708, 5.484, 13.678], [6.684, 2.069, 16.569], [3.065, 6.69, 15.701], [6.04, 8.964, 16.127], [10.342, 1.247, 18.942], [2.804, 0.11, 15.364], [3.948, 8.51, 12.85], [3.383, 4.238, 18.596], [1.856, 1.709, 17.028], [1.695, 7.01, 20.743]]}, "structure_after_r2SCAN": {"cell_angstrom": [10.5, 10.5, 30.0], "elements": "O O O O O O Si O O O O O Si Si O O Si O O Si O O Si Si O O O Si O Si Si O O O O O Si O O O Si O O Si Si Si O Si Si Si Si Si O O Si Si O O O O O Si O O Si O O O O O O O Hf O Hf Hf O Hf Hf Hf O Hf O O O O O O O Hf Hf O Hf Hf O O O O Hf O O O Hf O O O O Hf O O O O O Hf O O O Hf Hf Hf O Hf O O O Hf Hf O O O O O O O O O O Hf Hf O O O Hf O O O O Y Nb O O Y O O Y O O Y Y Nb O Y O O O O", "tags": "1101110100001111010000111111010101100110101000101111100111111001100000012111212122221221212121112122112121121112211121111222212211221222212111221111111111111111111111", "positions_angstrom": [[7.87, 4.894, 10.964], [2.932, 2.179, 14.663], [5.738, 10.232, 6.597], [5.168, 6.322, 13.512], [7.456, 3.068, 14.581], [4.562, 1.251, 10.895], [6.43, 6.566, 7.826], [9.316, 8.249, 11.311], [1.25, 0.537, 7.71], [0.655, 1.933, 5.59], [3.642, 8.702, 7.035], [6.142, 5.999, 9.347], [9.267, 6.397, 14.727], [5.039, 6.672, 10.304], [10.059, 1.306, 9.383], [2.07, 10.305, 13.224], [0.728, 7.141, 8.226], [2.23, 1.785, 9.779], [9.621, 7.134, 5.68], [8.644, 1.46, 8.565], [10.139, 5.967, 7.984], [3.02, 0.403, 5.917], [3.953, 5.371, 12.757], [0.155, 7.407, 11.226], [6.211, 8.751, 13.812], [0.155, 3.285, 14.797], [1.295, 9.636, 16.646], [4.321, 2.635, 14.018], [0.461, 9.756, 5.485], [5.273, 7.892, 12.853], [0.999, 1.764, 8.747], [4.153, 5.641, 11.187], [2.16, 6.698, 7.574], [0.896, 7.315, 9.794], [8.498, 5.654, 16.01], [4.944, 6.432, 7.111], [1.363, 0.512, 6.094], [7.89, 2.542, 9.536], [10.365, 5.84, 11.701], [7.773, 0.113, 8.338], [3.414, 0.655, 9.945], [8.379, 9.39, 6.168], [6.822, 0.042, 11.798], [7.14, 9.61, 7.225], [4.124, 10.233, 6.975], [3.674, 7.267, 7.746], [5.137, 1.357, 13.455], [10.28, 2.947, 6.575], [9.071, 4.986, 12.082], [0.484, 8.406, 17.316], [2.445, 9.21, 12.135], [7.843, 3.242, 10.986], [-0.028, 4.399, 17.328], [0.056, 8.493, 7.631], [9.87, 8.713, 6.178], [5.819, 1.238, 11.919], [1.325, 8.055, 12.142], [9.169, 3.296, 12.082], [6.565, 2.679, 11.749], [2.172, 4.486, 16.146], [0.295, 5.861, 15.0], [9.252, 5.818, 6.628], [8.962, 2.128, 7.113], [5.825, 7.654, 11.348], [0.586, 4.456, 15.8], [9.746, 4.379, 5.984], [3.961, 7.389, 9.341], [6.796, 8.162, 7.889], [7.65, 5.815, 7.033], [4.055, 0.388, 8.468], [0.745, 3.134, 7.89], [2.778, 9.836, 10.659], [4.982, 6.416, 22.689], [5.2, 3.866, 19.922], [4.908, 0.116, 18.853], [6.831, 2.595, 20.046], [4.982, 2.532, 24.162], [5.078, 5.388, 18.464], [3.232, 3.828, 23.792], [1.558, 0.397, 18.43], [1.482, 2.533, 24.164], [6.733, 9.079, 23.79], [10.232, 0.049, 22.404], [6.732, 2.578, 22.208], [4.962, 3.252, 15.419], [4.985, 7.784, 24.16], [4.982, 10.224, 24.214], [3.116, 9.568, 18.919], [3.23, 2.577, 22.207], [1.497, 5.52, 18.641], [3.232, 9.079, 23.79], [3.338, 1.62, 18.651], [6.73, 3.828, 23.792], [10.168, 2.493, 20.067], [4.658, 5.646, 16.512], [8.463, 1.477, 20.667], [3.232, 0.05, 22.4], [5.007, 1.397, 20.552], [8.48, 6.414, 22.69], [10.236, 7.829, 22.203], [10.038, 6.243, 18.894], [8.411, 9.059, 19.723], [10.232, 9.076, 23.791], [6.108, 9.09, 17.983], [3.233, 5.301, 22.403], [1.286, 3.898, 19.952], [7.126, 10.294, 15.865], [1.482, 6.414, 22.688], [6.692, 1.284, 18.511], [8.835, 1.62, 16.291], [5.138, 9.161, 20.327], [8.483, 7.783, 24.161], [8.482, 10.225, 24.219], [6.761, 7.913, 19.995], [1.325, 7.042, 17.115], [9.42, 8.441, 17.073], [10.233, 2.576, 22.21], [8.471, 5.174, 17.984], [9.961, 7.781, 20.15], [3.244, 2.917, 20.121], [0.614, 8.966, 18.918], [4.983, 1.165, 22.689], [3.233, 7.828, 22.205], [1.482, 4.974, 24.215], [4.982, 4.974, 24.216], [3.261, 2.743, 16.739], [1.482, 1.164, 22.691], [8.484, 2.534, 24.164], [9.261, 0.678, 13.594], [3.346, 6.602, 18.607], [8.478, 4.974, 24.218], [6.731, 5.3, 22.402], [1.532, 1.369, 20.492], [6.736, 7.829, 22.204], [1.482, 7.783, 24.159], [6.735, 0.052, 22.402], [1.483, 10.224, 24.217], [3.422, 7.928, 20.092], [10.231, 3.828, 23.794], [8.557, 3.709, 19.461], [5.018, 6.614, 20.478], [6.703, 4.095, 17.448], [8.484, 1.166, 22.693], [10.23, 5.301, 22.404], [6.609, 7.259, 15.909], [6.895, 6.405, 18.594], [4.001, 8.658, 15.626], [8.312, 9.331, 12.843], [9.116, 2.188, 14.547], [2.677, 5.761, 13.578], [4.559, 0.86, 16.691], [6.417, 5.118, 15.22], [4.374, 3.826, 12.96], [9.136, 7.9, 14.329], [8.475, 10.264, 17.752], [8.349, 6.687, 20.697], [8.509, 5.482, 13.538], [6.549, 1.926, 16.308], [2.949, 6.599, 15.53], [5.894, 8.853, 15.942], [10.18, 1.109, 18.645], [2.704, 0.021, 15.183], [3.784, 8.453, 12.729], [3.246, 4.106, 18.388], [1.717, 1.568, 16.784], [1.535, 6.816, 20.462]]}, "run_times": ["melt and quench of 2 cells with the learned potential PET-MAD, 64 runs (166 atoms): 2,129 to 5,341 s each on 4 vCPUs (AMD EPYC, Intel Xeon).", "r²SCAN relaxation, 128 runs (166 atoms): 112 to 781 s each on 16 vCPUs (AMD EPYC, Intel Xeon).", "HSE06 single point, 4 runs (166 atoms): 390 to 720 s each on 16 vCPUs (AMD EPYC, Intel Xeon)."]}